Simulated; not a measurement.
{"formula": "KLuW2O8", "space_group": "C2/c", "property": "the electronic and static permittivities, Born charges and optical vibrations at Γ", "method": {"name": "the dielectric response, starting from the crystal as relaxed in PBE", "program": "our DFT code", "run_in": "PBE", "as_run": ["Our DFT code calculated the response to a field and the vibrations at Γ by perturbation theory in PBE, for the relaxed crystal."], "by_quantity": ["birefringence: PBE, of the electrons alone, at long wavelengths; in size", "refractive index: PBE, of the electrons alone, at long wavelengths"], "in_general": "Perturbation theory gives the electronic permittivity and, except in most magnets, the Born charges. Where it can't take the ground state's functional, another stands in. Harmonic vibrations give the ions' part. Against measurements, r²SCAN's electronic permittivity was typically 5% off (HSE06's 2%), at worst 31% high or 66% low, and the top frequency 3%. Across 120 crystals, r²SCAN's static permittivity was typically 4% off below 20, and 21% above. Our DFT code gives the electrons' response and force constants. A repeat uses VASP. Our own scripts take slopes where runs give only forces or Berry phases, impose symmetry and sum rules, find the modes, and apply Gonze and Lee's formulas."}, "notes": ["Our DFT code calculated the response to a field and the vibrations at Γ by perturbation theory in PBE, for the relaxed crystal."], "values": {"electronic_permittivity": 4.34, "static_permittivity": 14.0, "refractive_index": 2.082, "birefringence": 0.102, "lowest_optical_vibration_at_Γ_in_cm⁻¹": 54, "highest_vibration_at_Γ_without_the_longitudinal_shift_in_cm⁻¹": 907, "highest_vibration_at_Γ_with_the_longitudinal_shift_in_cm⁻¹": 907}, "structure": {"cell": {"a": 10.862, "b": 10.361, "c": 7.588, "beta": 131.27}, "sites": [["K", "4e", 0, 0.2029, 0.25], ["Lu", "4e", 0, 0.7745, 0.25], ["W", "8f", 0.1969, 0.4983, 0.2342], ["O", "8f", 0.0185, 0.3904, 0.9625], ["O", "8f", 0.1325, 0.0906, 0.6945], ["O", "8f", 0.1915, 0.425, 0.4438], ["O", "8f", 0.2129, 0.153, 0.1171]], "relaxed_in": "PBE", "starting_structure": "a measured one from the Crystallography Open Database"}, "notes_on_the_results": {"notes": ["Electronic permittivity ε∞, with the ions held: 4.11 along b, and from 4.35 to 4.54 in the plane of a and c, with a mean of 4.34. Well below the gap and above the vibrations, the mean gives a refractive index of 2.082, and the birefringence is 0.102.", "Born charges in e, as means over directions, with their range over an element's sites: K +1.27, Lu +4.73, W +5.68, O −2.40 to −2.01.", "Static permittivity, with the ions free and the cell held: 12.9 along b, and from 12.9 to 16.4 in the plane of a and c, with a mean of 14.0. Of the 9.71 that the ions add to the mean, 1.37 comes from the vibration at 143 cm⁻¹ (kinetic energy 46% K, 22% W, 19% Lu and 14% O), 1.19 from that at 257 cm⁻¹ (84% O and 15% W) and 1.10 from that at 130 cm⁻¹ (59% K, 19% Lu and 14% W). The lowest vibration that adds 0.1 or more is at 98 cm⁻¹ (47% W and 41% Lu), and adds 0.27. The polar vibrations' mean frequency, weighted by what each adds and taken over inverse squares, is 169 cm⁻¹.", "Optical vibrations at Γ, without the longitudinal shift, run from 54 to 907 cm⁻¹, and number 69. The lowest one's kinetic energy is 56% Lu and 35% W, and the highest one's 97% O. With the field that a long polar wave brings, the polar vibrations reach 906 cm⁻¹ at most, so the highest frequency is still the 907 of one that isn't polar."]}, "run_times": {"this_calculation": ["Our DFT code, PBE DFPT Γ-point phonons, permittivity and Born charges with their ground state (24 atoms, 3×3×3 k-mesh, 4×4×4 k-mesh for the field's response in a reduced basis): 4.8 min on 16 vCPUs (AMD EPYC)."]}}